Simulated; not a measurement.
{"formula": "CsNaLiP", "space_group": "R3m", "property": "spin–orbit splittings at the band edges", "method": {"name": "r²SCAN with spin–orbit coupling", "program": "dft", "known_error": "In our tests on 11 semiconductors with no atom heavier than tellurium, r²SCAN's split-off energies were typically 5% under the measured ones (in Carrier and Wei, arXiv:cond-mat/0403409), while its gaps are usually too narrow, and its spin splittings have had only one test against measurement (Sakano et al., arXiv:1205.3005)."}, "notes": ["The bands, and so the gap, were made self-consistent with spin–orbit coupling, with no atom moved.", "Coordinates of k are in the reciprocal axes of the conventional cell."], "caution": "The crystal's structure or ground state is in some doubt; see the notes after the results.", "values": {"r²SCAN_gap_without_the_coupling_eV": 0.48, "r²SCAN_gap_with_the_coupling_eV": 0.46, "valence_top_at": "zone-boundary point k = (0, 0, 1.5)", "conduction_bottom_at": "Γ", "valence_spin_splitting_meV": 0, "valence_spin_splitting_coefficient_α_eV_Å": "under 0.05", "conduction_spin_splitting_meV": 0, "conduction_spin_splitting_coefficient_α_eV_Å": 0.12}, "structure": {"cell": {"a": 4.618, "c": 19.536}, "sites": [["Cs", "3a", 0, 0, 0], ["Na", "3a", 0, 0, 0.1776], ["Li", "3a", 0, 0, 0.464], ["P", "3a", 0, 0, 0.7972]], "relaxed_in": "r²SCAN+rVV10", "starting_structure": "a calculated one from the Alexandria database"}, "ground_state": {"method": "r²SCAN+rVV10", "program": "dft", "energy_above_hull_meV_per_atom": 62, "magnetic_order": "none"}, "notes_on_the_results": {"notes": ["Without the coupling, neither edge is a threefold level that lies clear of the other bands, so no split-off energy is given.", "Spins at the valence edge: the band's two branches lie within 1 meV of each other. Near the zone-boundary point k = (0, 0, 1.5) they have no splitting that is linear in k, or one with a coefficient under 0.05 eV Å.", "Spins at the conduction edge: the band's two branches lie within 1 meV of each other. Near Γ they part by 2αk, with a linear coefficient α of 0.12 eV Å across [0 0 1] and next to nothing along it. The spins circle round the point at right angles to k, in Rashba's pattern. Their component along any one axis makes up at most 50% of their squared length, with each direction of k weighted by its splitting squared. Rashba's pattern makes up 100% of the spins' squared length, with the same weights.", "The remaining notes are on the crystal's structure and ground state.", "In r²SCAN+rVV10, a gap as narrow as this crystal's is often half the real one, or less."]}, "run_times": {"this_property": ["r²SCAN single point, 2 runs (4 atoms): 6 s (108 k-points) and 6 s (320 k-points) on 4 vCPUs (Intel Xeon).", "r²SCAN single point with band energies, 2 runs (4 atoms, 196 k-points): 6 s (bands at 13 k-points) and 11 s (bands at 151 k-points) on 4 vCPUs (Intel Xeon).", "r²SCAN+SOC single point with band energies (4 atoms, 196 k-points, with a search for the band edges over many further k-points): 9 s on 16 vCPUs (Intel Xeon).", "Together these used 4.3 vCPU-minutes."]}}